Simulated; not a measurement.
{"formula": "K2PbBe2F8", "space_group": "R-3m", "property": "dielectric response", "method": {"name": "r²SCAN perturbation theory, at 0 K", "program": "dft", "known_error": "In our tests of r²SCAN on salts of Pb or Bi, without spin–orbit coupling, no electronic permittivity under 10 was compared with a measurement."}, "notes": ["The indices and the reflectance, at normal incidence, hold well below the gap and above the vibrations, and the polarisability is by Clausius and Mossotti's relation. A single permittivity is a mean over directions, and the single index and the reflectance follow from the mean electronic permittivity. The principal indices are listed lowest first, and the birefringence is their spread.", "Tensors have x along a and y in the plane of a and b, and a Born tensor is that of the atom at its site's listed position, with a row for each direction of the field. An element's sites are numbered in the structure's order.", "The listed frequencies are harmonic, at Γ and transverse, with each degenerate set given once, and a negative one is imaginary. Stability away from Γ wasn't calculated.", "The remaining notes are on the crystal's structure and ground state.", "Without spin–orbit coupling, the gap in r²SCAN of a halide of Tl or Pb is typically about 10% too narrow.", "With spin–orbit coupling a gap in r²SCAN is usually too narrow, so it needn't be nearer the real one than the gap without."], "caution": "Some of these results are doubtful; see the notes after them.", "values": {"static_permittivity": null, "electronic_permittivity": 2.3, "ionic_permittivity": null, "refractive_index": 1.52, "principal_refractive_indices": [1.514, 1.519, 1.519], "birefringence": 0.005, "reflectance_below_the_gap": 0.042, "electronic_polarisability_Å3_per_formula_unit": 12.4, "static_permittivity_tensor": null, "electronic_permittivity_tensor": [[2.31, 0, 0], [0, 2.31, 0], [0, 0, 2.29]], "born_charges_e": [{"site": "K", "mean": 1.22, "tensor": [[1.15, 0, 0], [0, 1.15, 0], [0, 0, 1.37]]}, {"site": "Pb", "mean": 2.98, "tensor": [[2.8, 0, 0], [0, 2.8, 0], [0, 0, 3.32]]}, {"site": "Be", "mean": 1.82, "tensor": [[1.99, 0, 0], [0, 1.99, 0], [0, 0, 1.49]]}, {"site": "F1", "mean": -1.11, "tensor": [[-1.1, 0, 0], [0, -1.1, 0], [0, 0, -1.12]]}, {"site": "F2", "mean": -1.14, "tensor": [[-1.31, 0.29, -0.15], [0.29, -0.98, 0.08], [-0.12, 0.07, -1.13]]}], "infrared_active_frequencies_cm-1": [-47, 114, 124, 157, 178, 257, 372, 376, 567, 799, 826], "permittivity_that_each_adds": null, "other_optical_frequencies_cm-1": [107, 111, 115, 132, 143, 162, 195, 266, 383, 423, 569, 800, 857], "highest_polar_longitudinal_frequency_cm-1": 890}, "structure": {"cell": {"a": 5.401, "c": 20.465}, "sites": [["K", "6c", 0, 0, 0.2025], ["Pb", "3a", 0, 0, 0], ["Be", "6c", 0, 0, 0.403], ["F", "6c", 0, 0, 0.3279], ["F", "18h", 0.1566, 0.8434, 0.5717]], "relaxed_in": "r²SCAN", "starting_structure": "a measured one from the Crystallography Open Database"}, "ground_state": {"method": "r²SCAN", "program": "dft", "energy_above_hull_meV_per_atom": 0, "magnetic_order": "none"}, "notes_on_the_results": {"notes": ["The static permittivity is too unsure to count as a result. A vibration at Γ is imaginary, at 47i cm⁻¹, so in r²SCAN the crystal would distort, unless zero-point motion or heat holds it. The ions' response holds only at a minimum. Moving the atoms along the vibration at 47i cm⁻¹ would lower the space group to Cm or C2, or further, depending on how its components are combined. From the electrons and the real vibrations alone, the static permittivity would be 6.29 in the plane of a and b and 7.75 along c, with a mean of 6.78. That leaves out a polar vibration that came out imaginary or at zero, so a real crystal's value may be far higher for a field along that vibration's dipole.", "The lowest optical vibration's kinetic energy is 62% F and 34% Pb, and the highest one's 81% Be and 19% F.", "By site, the lowest vibration's kinetic energy is 48% F1, 34% Pb and 14% F2.", "The structure's symmetry forbids piezoelectricity."]}, "run_times": {"this_property": ["r²SCAN DFPT Γ-point phonons, permittivity and Born charges with their ground state (13 atoms, 108 k-points, further k-points of its own for the field's response): 31 s on 16 vCPUs (Intel Xeon)."]}}